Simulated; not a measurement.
{"formula": "Ba4Ta2O9", "space_group": "P6_3/m", "property": "point defect", "of": {"defect": "V on Ta's site"}, "method": {"name": "r²SCAN supercell at one k-point, searched from several starting structures in PBEsol, corrected for its size, and set against HSE06's band edges", "program": "VASP 6.6.1, with our DFT code for the band edges and the permittivity, and pydefect 0.10.1 for the correction", "known_error": "Twenty-nine levels of Ti to Cu, nearly all in tetrahedral semiconductors, were 0.2 eV from measured ones on average, but both in gaps of over 3.5 eV were 0.8 too high; formation energies were 0.5 eV off for Schottky and Frenkel pairs, nearly all in halides, and a like calculation of neutral oxygen vacancies was 0.8 eV off."}, "notes": ["Charges from +2 to −4 were calculated, in a supercell of 90 atoms whose images lie 10.6 Å apart. There, at one mean-value k-point, away from Γ, VASP relaxed 34 defect structures with PBEsol, and then, with r²SCAN, the best at each charge that the defect held. A relaxation stops, often at its first step in the second functional, once it is predicted to gain under 4 meV more in the first or 8 meV in the second, and that gain is counted. One that runs out of steps may have up to 50 meV left. The size correction (after Kumagai and Oba) uses a static permittivity of 13.6 to 18.7 by axis.", "An electron that might trap itself beside it wasn't sought. This V has no valence electron left to give once the defect's charge is 0, so at +2 the further holes are on the host's atoms. Only the nearest neighbours are listed, so longer bonds may be left out.", "The remaining notes are on the crystal's structure and ground state.", "In a wide-gap oxide of Ti, V, Nb, Ta, Mo or W, the gap in r²SCAN is typically 0 to 15% below the measured edge of absorption, by our tests."], "caution": "Some of these results are doubtful; see the notes after them.", "structure": {"cell": {"a": 6.095, "c": 16.528}, "sites": [["Ba", "2a", 0, 0, 0.25], ["Ba", "2b", 0, 0, 0], ["Ba", "4f", "1/3", "2/3", 0.1336], ["Ta", "4f", "1/3", "2/3", 0.6596], ["O", "6h", 0.4738, 0.046, 0.25], ["O", "12i", 0.1089, 0.3562, 0.6084]], "relaxed_in": "r²SCAN", "starting_structure": "a calculated one from the Materials Project"}, "values": {"stable_charges": null, "transition_levels": null, "formation_energy_with_fermi_level_at_valence_band_top_eV": null, "formation_energy_with_fermi_level_in_mid_gap_eV": null}, "ground_state": {"method": "r²SCAN", "program": "our DFT code", "energy_above_hull_meV_per_atom": 0, "magnetic_order": "none"}, "notes_on_the_results": {"notes": ["The band edges are HSE06's, by our DFT code, 5.6 eV apart. Aligned by the mean electrostatic potential, HSE06's valence-band top lies 0.73 eV below r²SCAN's, and its conduction-band bottom 0.30 eV above r²SCAN's, whose gap is 4.55 eV with the supercell's settings. These values leave out spin–orbit coupling, which hardly changes the ground state's gap. Unless it is said below, a deep level stays put while those edges move, so its depth changes by that edge's shift.", "The defect's levels aren't settled, since at a charge of +1 and −1 a run didn't finish or didn't settle.", "The study goes on without counting those runs of the defect, so none of the numbers below is settled. As the Fermi level rises through the gap, the defect's charge goes from +2 to +1, then 0, then −1, then −2, then −3, then −4. (+2/+1) isn't settled: it comes out 0.54 eV above the valence-band top and 5.05 eV below the conduction-band bottom, but would move towards the trapped hole's level by as much as that one is too deep. The crossing (+2/0) doesn't depend on that, and lies 0.86 eV above the valence-band top. (+1/0) lies 1.17 eV above the valence-band top and 4.41 eV below the conduction-band bottom: its hole traps itself on a pair of O that were 2.80 Å apart. That comes from the closed shell's own orbital, counted from the band edge, which avoids the self-interaction that spreads such a carrier. This level moves with that edge, so HSE06's shift is no part of its depth. This study doesn't try the perfect crystal, which may trap a hole as deeply by itself. (0/−1) lies 3.83 eV above the valence-band top and 1.76 eV below the conduction-band bottom. (−1/−2) lies 4.78 eV above the valence-band top and 0.81 eV below the conduction-band bottom. (−2/−3) lies 4.84 eV above the valence-band top and 0.75 eV below the conduction-band bottom. (−3/−4) lies 5.44 eV above the valence-band top and 0.15 eV below the conduction-band bottom.", "At a charge of 0, it has 6 O at 1.74 to 2.18 Å, where Ta had 6 O at 1.89 to 2.15 Å. At a charge of −1, with one unpaired electron and 91% of the atoms' spin on one V, it has 6 O at 1.79 to 2.19 Å, where Ta had 6 O at 1.89 to 2.15 Å. At a charge of +2, it has 5 O at 1.68 to 1.95 Å, where Ta had 6 O at 1.89 to 2.15 Å (of which 1 O is now 2.46 Å away), and lies 0.4 Å off the site, and 2 O atoms have moved 0.7 to 1.0 Å off their sites, and two O have formed a bond of 1.49 Å. At a charge of −2, with two unpaired electrons and 91% of the atoms' spin on one V, it has 6 O at 1.90 to 2.18 Å, where Ta had 6 O at 1.89 to 2.15 Å. At a charge of −3, with one unpaired electron and 65% of the atoms' spin on one V, it has 6 O at 1.89 to 2.19 Å, where Ta had 6 O at 1.89 to 2.15 Å. At a charge of +1 the defect has the trapped hole. It is shared by two O, which close from 2.80 to 2.38 Å and hold 55% and 29% of its orbital.", "Formation energy, not settled: 0.99 eV with the Fermi level in mid-gap (−0.72 eV at the valence-band top and −2.47 eV at the conduction-band bottom), under the conditions of growth that favour the defect most, with chemical potentials, counted from the elements at 0 K, of −1.24 eV for V and −2.28 eV for Ta, in equilibrium with solid BaO from the Materials Project and solid Ba₃V₂O₈ from the Materials Project. Where the energy is below zero, the defect would form until it had moved the Fermi level.", "At a charge of −1 the defect can capture a hole from the valence-band top, which frees 3.83 eV. Its luminescence isn't settled, since its levels aren't, so these numbers are only for information. The atoms then move, by 2.9 amu^½ Å in mass-weighted distance, and give 1.02 eV to phonons, so the emission peaks at 2.81 eV. Of that relaxation, 0.33 eV is the correction for the cell's size, mostly for the ions' polarisation beyond it. The motion and its forces are only those within the cell. By the forces that set off that motion, the phonons' mean energy is 71 meV, and so the Huang–Rhys factor is 14. That makes the band 0.63 eV wide at half its height in the cold, and 0.67 eV at 300 K. The two states' parabolas cross 1.9 eV up, which is the classical barrier to capture without light. Any error in HSE06's gap passes into these energies.", "At a charge of +1, −1, −3 and −4 at least one starting structure didn't settle, or rearranged the whole cell, and is left out. Where V has a partly filled d or f shell, its levels are less sure, since r²SCAN misplaces such a shell. That near the conduction-band bottom, and at so high a charge, (−3/−4) may not lie in the gap at all, given the error of the correction for the cell's size.", "The remaining notes are on the crystal's structure and ground state.", "The crystal's relaxation began in space group P2_1/c with 60 atoms in the primitive cell, and ended within 0.03 Å of the higher symmetry of space group P6_3/m."]}, "run_times": {"this_property": ["Our DFT code, HSE06 single point with band energies (30 atoms, 18 k-points, bands at 1 k-point): 2.2 min on 16 vCPUs (AMD EPYC).", "Our DFT code, r²SCAN single point with band energies (30 atoms, 50 k-points, bands at 4 k-points): 20 s on 4 vCPUs (AMD EPYC).", "Our DFT code, r²SCAN DFPT Γ-point phonons, permittivity and Born charges with their ground state (30 atoms, 32 k-points, further k-points of its own for the field's response): 2.1 min on 16 vCPUs (AMD EPYC).", "pydefect, finite-size charge corrections, 40 runs: 2 to 6 s each on 4 vCPUs, summing to 1.8 min.", "Its runs, timed or not, include those on the perfect crystal, and any on an element, but not those behind its hull of competing phases."]}}